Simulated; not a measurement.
{"formula": "Ca11InP9", "space_group": "Iba2", "property": "refractive index and optical absorption", "method": {"name": "r²SCAN by independent particles, moved to HSE06's gap, without excitons, local fields, phonons or spin–orbit coupling", "program": "dft", "known_error": "In our tests on 54 crystals with direct gaps over 1.2 eV, it missed the refractive index measured below the gap by 3% on average, while Abbe numbers were about a quarter too high, and absorption near the edge was often only half the measured."}, "notes": ["The onsets share the error of HSE06's gap. In our tests on 150 semiconductors to which it gave 1 to 4 eV, HSE06 missed the measured gap by 0.3 eV on average, and was up to about 1 eV too narrow in ionic ones.", "Coordinates of k are in the reciprocal axes of the conventional cell.", "The remaining notes are on the crystal's structure and ground state.", "The gap in r²SCAN is typically 20 to 30% too narrow, by our tests."], "structure": {"cell": {"a": 10.895, "b": 11.769, "c": 15.229}, "sites": [["Ca", "4a", 0, 0, 0], ["Ca", "8c", 0.0806, 0.2786, 0.0202], ["Ca", "8c", 0.0923, 0.2761, 0.335], ["Ca", "8c", 0.1576, 0.1881, 0.6758], ["Ca", "8c", 0.1817, 0.4483, 0.5479], ["Ca", "8c", 0.1845, 0.4487, 0.8065], ["In", "4a", 0, 0, 0.279], ["P", "4b", 0, 0.5, 0.4261], ["P", "8c", 0.0295, 0.4082, 0.1795], ["P", "8c", 0.135, 0.1224, 0.1736], ["P", "8c", 0.1451, 0.139, 0.8632], ["P", "8c", 0.1697, 0.1772, 0.4962]], "relaxed_in": "r²SCAN", "starting_structure": "a guess, made by putting other elements into another crystal's structure, and relaxing or resizing it with learned potentials"}, "values": {"refractive_index_at_long_wavelengths": 2.91, "electronic_permittivity": 8.49, "refractive_index_at_589_nm": 3.43, "refractive_index_at_589_nm_by_polarisation": {"along a": 3.38, "along b": 3.47, "along c": 3.46}, "birefringence_at_long_wavelengths": 0.077, "birefringence_at_589_nm": 0.089, "abbe_number": null, "onset_of_direct_absorption_at_1_per_μm_eV": 2.31, "onset_above_band_gap_eV": 0.21, "onset_of_direct_absorption_at_10_per_μm_eV": 2.54, "direct_absorption_at_589_nm_per_μm": 0, "efficiency_of_an_ideal_solar_cell_0.5_μm_thick_by_direct_absorption_percent": 14.6}, "ground_state": {"method": "r²SCAN", "program": "dft", "energy_above_hull_meV_per_atom": 0, "magnetic_order": "none"}, "notes_on_the_results": {"notes": ["Every transition is moved up by 0.41 eV, which makes the least direct gap 2.26 eV, as in HSE06. The band gap in HSE06 is 2.10 eV, and without phonons nothing is absorbed between the two.", "The transition across r²SCAN's least direct gap, at a point near k = (0.05, 0.29, 0), is weak: its Kane energy 2|p|²/m is 0.35 eV, as a mean over polarisations (0.02 along a, 0.16 along b and 0.88 along c). The first transition at that point whose mean Kane energy is 1 eV or more lies 0.34 eV higher.", "Some polarisation reaches 1 per μm at 2.26 eV, and at 2.39 eV all of them do, a spread of 0.13 eV. By axis, it is first reached at 2.36 eV along a, 2.39 eV along b and 2.26 eV along c.", "Up to 9 eV, the mean ε₂, smoothed by 0.1 eV, has a peak of 14 at 4.0 eV.", "The mean index rises by 0.8237 from 656 to 486 nm, for an Abbe number of 3.0, which doesn't count, since the crystal absorbs at or near those wavelengths.", "Sunlight (AM1.5G) offers 12.4 mA/cm² above the band gap of 2.10 eV, of which a film 500 nm thick on a mirror, with no reflection at its front, absorbs 8.8 by direct transitions. With only the radiative loss of a perfect absorber with that gap, a film's efficiency would be 14.6%."]}, "run_times": {"this_property": ["HSE06 single point with band energies (42 atoms, 2×2×2 k-mesh, bands at 3 k-points): 41 s on 32 vCPUs (Intel Xeon).", "r²SCAN single point with independent-particle optics (42 atoms, 3×3×3 k-mesh, 458 bands, k·p interpolation between the k-points): 3.2 min on 16 vCPUs (Intel Xeon).", "r²SCAN single point with independent-particle optics (42 atoms, 3×3×3 k-mesh, 1 k-point for the optics, 180 empty bands): 86 s on 16 vCPUs (Intel Xeon).", "Together these used 96 vCPU-minutes."]}}